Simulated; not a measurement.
{"formula": "La2ScSn", "space_group": "P4/mmm", "property": "Bader charges", "method": {"name": "r²SCAN, with Bader's analysis of the density", "program": "our DFT code", "known_error": "In our tests on over 100 crystals, our DFT code's and VASP's mean charges of an element differed by 0.01 e in the median, and by about 0.3 e at most, in perchlorates, where our DFT code's match a calculation with all the electrons."}, "notes": ["A Bader charge is not an oxidation state: in a salt it's usually smaller, and in an alloy it also counts how the atoms share the space.", "Our own script averages the atoms' charges, and gives any maximum of the density on a bond between two like atoms of a non-metal or metalloid to those atoms.", "Electrons between the atoms, as in an electride, count as an atom's unless the density has a maximum there.", "The values leave out spin–orbit coupling."], "caution": "The crystal's structure or ground state is in some doubt; see the notes after the results.", "structure": {"cell": {"a": 4.823, "c": 5.022}, "sites": [["La", "2e", 0, 0.5, 0.5], ["Sc", "1a", 0, 0, 0], ["Sn", "1c", 0.5, 0.5, 0]], "relaxed_in": "r²SCAN", "starting_structure": "a calculated one from the Alexandria database"}, "values": {"mean_charges_e": {"La": 0.56, "Sc": 0.84, "Sn": -1.97}, "mean_basin_volumes_Å3": {"La": 28.3, "Sc": 18.7, "Sn": 41.5}}, "ground_state": {"method": "r²SCAN", "program": "our DFT code", "energy_above_hull_meV_per_atom": 113, "magnetic_order": "antiferromagnetic", "kind_of_order_is_decided_in_this_method": false}, "notes_on_the_results": {"notes": ["The remaining notes are on the crystal's structure and ground state.", "The magnetic order is undecided, since the lowest states are too close to rank with confidence. DFT often gives a metal weak moments that the real one lacks, so this one's may not be real."]}, "run_times": {"this_property": ["Our DFT code, r²SCAN single point with Bader charges, 2 runs (8 atoms, 968 k-points, spin-polarised): 40 to 52 s each on 16 vCPUs (AMD EPYC)."]}}